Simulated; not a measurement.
{"material": "amorphous Nb₀.₈Ti₀.₂O₂.₀₆N₀.₂₃ on 4H-SiC", "family": "amorphous insulators on GaN and silicon carbide", "design": {"channel": "4H-SiC", "host": "Nb", "guest": "Ti", "share": 0.2, "nitrogen": 0.1}, "what": "one cell of amorphous Nb₀.₈Ti₀.₂O₂.₀₆N₀.₂₃", "formula": "Nb25Ti6N7O64", "method": "Quenched from the melt with the learned potential PET-MAD, which also gave the vibrations, and relaxed with its cell in r²SCAN (our DFT code). The gap with vibrations is from one snapshot, so its difference from the gap at rest is noisy. A gap is at Γ. It passes over one filled level for every 20 anions, and up to as many empty ones that are spread over fewer than ten atoms. The optical permittivity is from r²SCAN in VASP.", "check_against_measurements": {"summary": "Barriers for holes were compared with 18 photoemission values from three groups, mostly of simple oxides on GaN. A change of insulator within one group's values was 0.63 eV off, against 1.03 eV for predicting no change, but among the metal oxides alone it was hardly better than predicting no change. Barriers for electrons failed the same check (1.6 eV off, no better than no change), and oxynitrides, the interface's own dipole and the other properties are unchecked.", "properties": {"barrier for holes": {"bar": "missed, with an error in a change of 0.63 eV, where 0.5 was allowed and predicting no change gives 1.03", "least_change_taken_as_resolved": "0.65 eV"}}, "failed": {"barrier for electrons": "an error in a change of 1.63 eV, against a bar of 0.50 and 1.60 for predicting no change"}}, "known_limit": "Against 12 measured cases on GaN and SiC, ten of this method's conduction edges were within about 0.8 eV, as often high as low. MgO's was about 3 eV too low, and that of an oxide of Al and Ti 1.5 eV too high. So a change in the barrier for electrons between insulators was no better than predicting none.", "caveats": ["By our own rule, a cell is partly crystallised if its cations' strongest Bragg peak is over half a perfect crystal's. Glassy ones have 0.15 to 0.4 of it, and some lie between.", "The hybrid's gaps of these glasses can miss those of real films by about 2 eV either way. Silica's is 9.9 eV against a measured 8.9 (Afanas'ev and Stesmans, 2000), and MgO's barriers on GaN are 2.3 eV for holes and 0.1 for electrons, against a measured 1.2 and 2.8 (Supardan and colleagues, 2019)."], "quench_ps": 13.8, "partly_crystallised": false, "gap_ev": {"r2scan": 3.013, "hse06": 3.894, "dielectric_dependent_pbe0": 4.803, "dielectric_dependent_pbe0_with_vibrations": 4.575}, "cations": {"Nb": {"anions_around": 5.24, "median_bond_angstrom": 1.936}, "Ti": {"anions_around": 5.0, "median_bond_angstrom": 1.892}}, "largest_force_left_ev_angstrom": 0.051, "structure_from_learned_potential": {"lattice_angstrom": [[12.461, 0.0, 0.0], [0.0, 12.461, 0.0], [0.0, 0.0, 12.461]], "sites_fractional": [["O", 0.0238, 0.1204, 0.749], ["O", 0.7122, 0.2359, 0.3665], ["O", 0.1068, 0.2365, 0.1029], ["O", 0.249, 0.8651, 0.9797], ["Nb", 0.4309, 0.4247, 0.3736], ["Ti", 0.1636, 0.1517, 0.4156], ["N", 0.8416, 0.4135, 0.0592], ["Nb", 0.9363, 0.984, 0.4923], ["O", 0.9414, 0.4143, 0.5], ["O", 0.065, 0.0577, 0.4815], ["Nb", 0.5899, 0.7312, 0.1285], ["O", 0.5121, 0.502, 0.4498], ["O", 0.1594, 0.934, 0.6828], ["O", 0.8453, 0.8265, 0.9297], ["O", 0.8923, 0.2642, 0.6717], ["Nb", 0.9712, 0.3722, 0.3583], ["Nb", 0.8706, 0.707, 0.0256], ["Nb", 0.5827, 0.2215, 0.7187], ["N", 0.0538, 0.4775, 0.0194], ["Nb", 0.2437, 0.3611, 0.5176], ["O", 0.258, 0.8166, 0.4258], ["O", 0.4921, 0.0878, 0.2108], ["O", 0.5048, 0.3061, 0.2964], ["Nb", 0.9857, 0.3836, 0.6475], ["O", 0.8623, 0.2002, 0.1544], ["O", 0.8649, 0.4268, 0.2772], ["O", 0.0668, 0.9197, 0.8989], ["O", 0.5752, 0.8826, 0.1148], ["N", 0.0108, 0.0246, 0.0819], ["N", 0.8438, 0.256, 0.9099], ["O", 0.1443, 0.9003, 0.1672], ["N", 0.9004, 0.8436, 0.1299], ["O", 0.6398, 0.2745, 0.0782], ["Nb", 0.8588, 0.1698, 0.7905], ["N", 0.5501, 0.0812, 0.9951], ["O", 0.388, 0.3119, 0.495], ["O", 0.9364, 0.9374, 0.64], ["O", 0.8751, 0.6005, 0.9221], ["O", 0.5334, 0.2768, 0.8565], ["N", 0.461, 0.1442, 0.6621], ["Ti", 0.2322, 0.2152, 0.0159], ["Nb", 0.9918, 0.8979, 0.2297], ["Nb", 0.1607, 0.5956, 0.675], ["Nb", 0.8623, 0.4448, 0.8975], ["O", 0.2081, 0.3227, 0.9241], ["O", 0.1903, 0.5195, 0.8128], ["O", 0.3767, 0.2414, 0.0438], ["Ti", 0.7883, 0.2773, 0.0525], ["O", 0.6095, 0.324, 0.6322], ["Nb", 0.1647, 0.9823, 0.0238], ["Ti", 0.3473, 0.0523, 0.2339], ["O", 0.8215, 0.0723, 0.4553], ["O", 0.3009, 0.457, 0.0662], ["O", 0.519, 0.1194, 0.44], ["O", 0.2423, 0.1904, 0.5446], ["O", 0.9143, 0.0311, 0.2678], ["O", 0.9449, 0.225, 0.3306], ["O", 0.0296, 0.5453, 0.6421], ["Nb", 0.2618, 0.8522, 0.5867], ["Nb", 0.1605, 0.745, 0.9333], ["O", 0.2626, 0.0738, 0.1138], ["O", 0.6882, 0.083, 0.2431], ["O", 0.9217, 0.6228, 0.1516], ["Nb", 0.9601, 0.4816, 0.1429], ["O", 0.2426, 0.6328, 0.9937], ["O", 0.7568, 0.0126, 0.0498], ["O", 0.4689, 0.6527, 0.066], ["O", 0.0764, 0.7794, 0.2968], ["Nb", 0.1866, 0.4711, 0.9543], ["O", 0.3338, 0.9896, 0.542], ["O", 0.7229, 0.6905, 0.0677], ["O", 0.175, 0.7175, 0.5888], ["O", 0.2492, 0.4902, 0.6038], ["O", 0.8864, 0.025, 0.8565], ["O", 0.1908, 0.1015, 0.9321], ["O", 0.1174, 0.3323, 0.6265], ["Ti", 0.6128, 0.0219, 0.1126], ["O", 0.0633, 0.4369, 0.2549], ["O", 0.4216, 0.5118, 0.2389], ["Nb", 0.3895, 0.1285, 0.5363], ["O", 0.5928, 0.7033, 0.2617], ["Nb", 0.2238, 0.8053, 0.2835], ["O", 0.7176, 0.142, 0.7452], ["O", 0.1134, 0.1035, 0.28], ["O", 0.1452, 0.7172, 0.7917], ["O", 0.3363, 0.9121, 0.2486], ["O", 0.3039, 0.1209, 0.357], ["Nb", 0.8806, 0.9564, 0.9991], ["Nb", 0.5199, 0.2245, 0.9967], ["Ti", 0.8122, 0.136, 0.3185], ["Nb", 0.5792, 0.1801, 0.3214], ["O", 0.2719, 0.6788, 0.2174], ["Nb", 0.0358, 0.9775, 0.7551], ["O", 0.9365, 0.8772, 0.3952], ["O", 0.0345, 0.7273, 0.0013], ["O", 0.9748, 0.4171, 0.7965], ["O", 0.2761, 0.4479, 0.3984], ["O", 0.1312, 0.2953, 0.4144], ["Nb", 0.3526, 0.5812, 0.1301], ["O", 0.3643, 0.8017, 0.6612], ["Nb", 0.0121, 0.1487, 0.1791], ["O", 0.741, 0.4425, 0.8323]]}, "structure_after_r2scan": {"lattice_angstrom": [[12.218, -0.175, 0.105], [-0.175, 12.947, -0.088], [0.105, -0.088, 12.201]], "sites_fractional": [["O", 0.027, 0.1149, 0.7483], ["O", 0.7186, 0.2401, 0.3488], ["O", 0.1097, 0.2297, 0.0984], ["O", 0.2459, 0.8626, 0.9607], ["Nb", 0.4333, 0.4288, 0.371], ["Ti", 0.1567, 0.1582, 0.4194], ["N", 0.8355, 0.4061, 0.0652], ["Nb", 0.9241, 0.9871, 0.4935], ["O", 0.9369, 0.4075, 0.5028], ["O", 0.0542, 0.0641, 0.4849], ["Nb", 0.5794, 0.7436, 0.1408], ["O", 0.5165, 0.5052, 0.4483], ["O", 0.1575, 0.9279, 0.6779], ["O", 0.8442, 0.8153, 0.9377], ["O", 0.9049, 0.2631, 0.6779], ["Nb", 0.9687, 0.3619, 0.3587], ["Nb", 0.8691, 0.7045, 0.0437], ["Nb", 0.5907, 0.2174, 0.7182], ["N", 0.0528, 0.474, 0.0217], ["Nb", 0.2484, 0.3623, 0.5227], ["O", 0.2909, 0.8142, 0.4261], ["O", 0.4848, 0.1085, 0.1913], ["O", 0.5086, 0.3206, 0.287], ["Nb", 0.9857, 0.3881, 0.6497], ["O", 0.8658, 0.1904, 0.1475], ["O", 0.8602, 0.4132, 0.28], ["O", 0.0517, 0.9167, 0.8973], ["O", 0.5598, 0.8868, 0.1185], ["N", 0.0131, 0.0184, 0.081], ["N", 0.8393, 0.2514, 0.9094], ["O", 0.1507, 0.8928, 0.1551], ["N", 0.9097, 0.8371, 0.1406], ["O", 0.6386, 0.2514, 0.0971], ["Nb", 0.8627, 0.1655, 0.7896], ["N", 0.5524, 0.0715, 0.9835], ["O", 0.3929, 0.3182, 0.4941], ["O", 0.9263, 0.9401, 0.6423], ["O", 0.8496, 0.5978, 0.939], ["O", 0.5463, 0.2655, 0.8646], ["N", 0.4643, 0.1492, 0.6536], ["Ti", 0.2261, 0.2065, 0.9975], ["Nb", 0.999, 0.9052, 0.233], ["Nb", 0.1801, 0.5926, 0.6725], ["Nb", 0.8414, 0.4512, 0.9057], ["O", 0.2001, 0.3184, 0.916], ["O", 0.197, 0.517, 0.8139], ["O", 0.3703, 0.233, 0.0306], ["Ti", 0.7891, 0.2702, 0.0558], ["O", 0.6258, 0.3185, 0.6357], ["Nb", 0.1645, 0.9753, 0.0152], ["Ti", 0.34, 0.0693, 0.2287], ["O", 0.8076, 0.0712, 0.457], ["O", 0.3044, 0.4605, 0.0617], ["O", 0.5156, 0.1382, 0.4212], ["O", 0.2408, 0.1943, 0.5469], ["O", 0.9119, 0.031, 0.2675], ["O", 0.9477, 0.2178, 0.3281], ["O", 0.0485, 0.543, 0.6315], ["Nb", 0.2753, 0.8575, 0.587], ["Nb", 0.1648, 0.7343, 0.936], ["O", 0.2579, 0.0713, 0.1029], ["O", 0.6813, 0.078, 0.2424], ["O", 0.9225, 0.6145, 0.1615], ["Nb", 0.957, 0.4775, 0.1474], ["O", 0.2437, 0.629, 0.9974], ["O", 0.7586, 0.9956, 0.052], ["O", 0.4722, 0.6549, 0.0657], ["O", 0.0932, 0.8115, 0.3224], ["Nb", 0.1895, 0.4616, 0.9526], ["O", 0.3298, 0.9982, 0.5309], ["O", 0.7223, 0.7034, 0.1023], ["O", 0.2102, 0.7124, 0.5918], ["O", 0.2704, 0.4869, 0.6091], ["O", 0.8805, 0.0236, 0.8588], ["O", 0.1881, 0.0905, 0.9169], ["O", 0.1224, 0.3414, 0.6376], ["Ti", 0.6133, 0.0174, 0.1055], ["O", 0.0627, 0.4308, 0.2566], ["O", 0.4129, 0.5205, 0.2424], ["Nb", 0.3878, 0.1329, 0.5275], ["O", 0.5559, 0.724, 0.2769], ["Nb", 0.24, 0.8168, 0.2865], ["O", 0.7229, 0.1363, 0.7347], ["O", 0.1171, 0.0967, 0.279], ["O", 0.1521, 0.7064, 0.792], ["O", 0.3372, 0.9359, 0.2553], ["O", 0.3018, 0.1414, 0.3536], ["Nb", 0.8848, 0.9454, 0.9919], ["Nb", 0.5204, 0.208, 0.0016], ["Ti", 0.8067, 0.1278, 0.3171], ["Nb", 0.5798, 0.1962, 0.3004], ["O", 0.2757, 0.6925, 0.2118], ["Nb", 0.0341, 0.9767, 0.7518], ["O", 0.9256, 0.8831, 0.3959], ["O", 0.0308, 0.7202, 0.9997], ["O", 0.9512, 0.4367, 0.7926], ["O", 0.2734, 0.4438, 0.3998], ["O", 0.1267, 0.2949, 0.4199], ["Nb", 0.3506, 0.5867, 0.1295], ["O", 0.3835, 0.8353, 0.6673], ["Nb", 0.0152, 0.1416, 0.1773], ["O", 0.7133, 0.4329, 0.8537]]}, "run_times": ["r²SCAN and HSE06 on the channel's crystal in our DFT code (8 atoms): 8 s on 16 vCPUs (Intel Xeon).", "melt, quench and vibrations of the glass with PET-MAD, 6 runs (102 atoms): 1,437 to 2,042 s each on 4 vCPUs (AMD EPYC, Intel Xeon).", "r²SCAN relaxation of the glass in our DFT code, 6 runs (102 atoms): 473 to 756 s each on 16 vCPUs (AMD EPYC, Intel Xeon).", "levels of the glass in our DFT code, once with HSE06 and twice with dielectric-dependent PBE0, 6 runs (102 atoms): 294 to 626 s each on 16 vCPUs (AMD EPYC, Intel Xeon).", "melt and quench of the insulator on the channel with PET-MAD, 10 runs (278 atoms): 793 to 4,846 s each on 16 vCPUs (AMD EPYC, Intel Xeon).", "r²SCAN relaxation of the stack in our DFT code, 10 runs (374 atoms): 281 to 1,513 s each on 16 vCPUs (AMD EPYC, Intel Xeon)."]}